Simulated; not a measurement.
{"formula": "EuZnGeS4", "space_group": "Fddd", "property": "a calculation that gave no result", "of": "relaxed structure and ground state", "method": {"name": "optB88-vdW", "program": "VASP 6.6.1", "in_general": "The crystal is relaxed with density functional theory in VASP, a plane-wave PAW code, using optB88-vdW, a nonlocal van der Waals functional, with spin. DFT starts from a learned potential's guess (PET-MAD or PET-OMat) where that lies near the starting structure, and from the starting structure too where the guess goes far. A few collinear magnetic orders are tried wherever a moment survives, and the relaxation keeps the starting symmetry unless such an order lowers it. All this is at 0 K, for perfectly ordered crystals, without zero-point energy, spin–orbit coupling or a Hubbard U. VASP gives the energies, forces and stresses, and our own optimiser moves the atoms and the cell, with the stress corrected for the finite cutoff.", "caveats": ["Its measured Zn–S and Ge–S bonds are about equally long, so Zn and Ge are probably mixed in the real crystal. Here they are ordered."]}, "notes": ["Its times may leave out other runs that it had begun."], "structure": {"relaxed_in": null, "starting_structure": "a measured one from the Crystallography Open Database", "before_relaxation": {"space_group": "Fddd", "origin_choice": 2, "cell": {"a": 12.234, "b": 20.398, "c": 20.682}, "sites": [["Eu", "8a", 0.125, 0.125, 0.125], ["Eu", "8b", 0.125, 0.125, 0.625], ["Eu", "16g", 0.125, 0.125, 0.3732], ["Zn", "32h", 0.0862, 0.3041, 0.2498], ["Ge", "32h", 0.1241, 0.2625, 0.7505], ["S", "32h", 0.0007, 0, 0.9167], ["S", "32h", 0.0013, 0.2503, 0.667], ["S", "32h", 0.0044, 0.345, 0.4991], ["S", "32h", 0.0149, 0.0794, 0.7512]]}}, "notes_on_the_results": {"notes": ["It was stopped before it finished."]}, "run_times": {"this_calculation": ["The learned potential PET-OMat, first guess at the structure, which DFT may not use (56 atoms): 8 s on 4 vCPUs (Intel Xeon).", "VASP, optB88-vdW single point, 2 runs (56 atoms, 4 k-points, spin-polarised, light settings): 51 min to 3.3 h each on 32 vCPUs (AMD EPYC).", "The learned potential PET-OMat, finite-difference Hessian to precondition DFT's relaxation, 3 runs (56 atoms): 12 to 15 s each on 4 vCPUs, summing to 40 s.", "VASP, optB88-vdW relaxation, unfinished, 2 runs (56 atoms, 16 k-points, spin-polarised): 10 h each on 32 vCPUs (AMD EPYC).", "VASP, optB88-vdW relaxation (56 atoms, 2×2×2 k-mesh, spin-polarised, 7 steps): 9.5 h on 32 vCPUs (AMD EPYC).", "Together these used 1075 vCPU-hours."]}}